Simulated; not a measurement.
{"formula": "CrNi9Cu2", "space_group": "P4/mmm", "property": "relaxed structure and formation energy", "method": {"name": "r²SCAN", "program": "dft", "known_error": "On magnetic metals in our tests, it missed measured formation enthalpies by 0.08 eV per atom and volumes by 2% on average. Its competing phases and elements may have used any of our builds. Put on one zero, their energies agreed within 0.13 meV per atom in nine of ten, but about one magnetic run in fifty ended in another state."}, "notes": ["A learned potential took the relaxation's first steps, and DFT finished it. No distortion of lower symmetry was looked for, except any that an order of spins or orbitals brings, so the crystal may be unstable against one.", "The hull is built from a list of measured and predicted phases of these elements, in the same method. Most of those were relaxed by a learned potential and then loosely by DFT, which in a few left the potential's cell as it was.", "In our tests the cohesive energies of 22 transition metals missed by 0.4 eV per atom on average, and a compound carries its elements' errors in proportion.", "The states at the Fermi level are averaged over about 0.1 eV.", "A label such as Ni1 counts that element's sites, in the structure's order.", "The formation energy is relative to antiferromagnetic bcc Cr, ferromagnetic fcc Ni and fcc Cu.", "Our list of phases has no other structure of this formula, so none was compared.", "r²SCAN puts the magnetic metals Cr, Fe and Co too low in energy beside many of their compounds, so one that has been made can seem unstable, most of all where that element is among its competing phases. In our tests, the formation energies of CoSb, Co₂P, Zr₂Co, HfCo₂, FeGe, FeSi and Cr₃Si lay about 0.1 to 0.2 eV per atom above measured ones, but those of Pt's alloys with Cr or Fe (CrPt₃, FePt, FePt₃ and Fe₃Pt) lay about as far below.", "r²SCAN can give a metal moments that are too large, or that the real one lacks, and can choose the wrong order."], "caution": "Some of these results are doubtful; see the notes after them.", "structure": {"cell": {"a": 3.503, "c": 10.525}, "sites": [["Cr", "1a", 0, 0, 0], ["Ni", "1c", 0.5, 0.5, 0], ["Ni", "2e", 0, 0.5, 0.5], ["Ni", "2h", 0.5, 0.5, 0.334], ["Ni", "4i", 0, 0.5, 0.1674], ["Cu", "2g", 0, 0, 0.3348]], "relaxed_in": "r²SCAN", "before_relaxation": {"source": "a calculated one from the Alexandria database", "space_group": "P4/mmm", "cell": {"a": 3.538, "c": 10.605}, "sites": [["Cr", "1a", 0, 0, 0], ["Ni", "1c", 0.5, 0.5, 0], ["Ni", "2e", 0, 0.5, 0.5], ["Ni", "2h", 0.5, 0.5, 0.3331], ["Ni", "4i", 0, 0.5, 0.1637], ["Cu", "2g", 0, 0, 0.3334]]}}, "values": {"formation_energy_eV_per_atom": 0.041, "energy_above_hull_meV_per_atom": 41, "cohesive_energy_eV_per_atom": 4.39, "band_gap_eV": 0.0, "states_at_fermi_level_per_eV_per_atom": 0.72, "unenhanced_sommerfeld_coefficient_mJ_per_K2_per_mol_of_atoms": 1.71, "density_g_per_cm3": 9.09, "volume_Å3_per_atom": 10.76, "magnetic_order": "ferromagnetic", "kind_of_order_is_decided_in_this_method": false, "net_moment_μB_per_formula_unit": 6.67, "dimensions_of_bonding": 3, "is_polar": false, "nearest_neighbours_Å": {"Ni–Cu": 2.47, "Ni–Ni": 2.47, "Cr–Ni": 2.48}, "neighbours": {"Cr": "12 Ni at 2.48 Å [cuboctahedron]", "Ni1": "4 Cr at 2.48 Å and 8 Ni at 2.48 Å [cuboctahedron]", "Ni2": "4 Cu at 2.47 Å and 8 Ni (4 at 2.47 and 4 at 2.48 Å) [cuboctahedron]", "Ni3": "8 Ni (4 at 2.47 and 4 at 2.48 Å) and 4 Cu at 2.48 Å [cuboctahedron]", "Ni4": "8 Ni at 2.48 Å, 2 Cr at 2.48 Å and 2 Cu at 2.48 Å [cuboctahedron]", "Cu": "12 Ni (4 at 2.47 and 8 at 2.48 Å) [cuboctahedron]"}, "shortest_distances_of_other_pairs_Å": {"Cu–Cu": 3.48, "Cr–Cr": 3.5, "Cr–Cu": 3.52}, "lowest_mixture_of_other_formulas": [{"formula": "Ni", "share_of_atoms": 0.75}, {"formula": "Cu", "share_of_atoms": 0.167}, {"formula": "Cr", "share_of_atoms": 0.083}], "energy_above_that_mixture_meV_per_atom": 41}, "notes_on_the_results": {"notes": ["The magnetic order is undecided, since the lowest states are too close to rank with confidence."]}, "run_times": {"relaxation_and_ground_state": ["The learned potential PET-OMat, first guess at the structure, which DFT may not use (12 atoms): 10 s on 4 vCPUs (AMD EPYC).", "r²SCAN single point, 8 runs (12 atoms): from 13 s (384 k-points, light settings) to 53 s (512 k-points, spin-polarised, light settings) on 4 vCPUs (Intel Xeon), summing to 3.8 min.", "r²SCAN single point, 10 runs (spin-polarised): from 16 s (12 atoms, 726 k-points) to 2.7 min (48 atoms, 128 k-points, light settings) on 16 vCPUs, summing to 7.6 min.", "r²SCAN relaxation, 2 runs (spin-polarised, 5 steps): 15 s (12 atoms, 288 k-points) and 37 s (24 atoms, 144 k-points) on 16 vCPUs.", "r²SCAN single point with band energies (12 atoms, 800 k-points, bands at 164 k-points, spin-polarised): 19 s on 16 vCPUs (AMD EPYC).", "Together these used 2.6 vCPU-hours."]}}